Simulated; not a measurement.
{"material": "amorphous SiO₂/largely crystalline HfO₂ with an oxide layer of 75% Al and 25% W", "family": "dipole layers between amorphous silica and largely crystalline hafnia", "design": {"dopant": "W", "codopant": "Al", "share": 75}, "added_cations_1e14_per_cm2": {"Al": 5.44, "W": 1.81}, "method": "Learned potentials made this structure. NEP89 quenched the two films, and PET-MAD relaxed them, and then, with every mass set to 25 u, melted the middle of the stack at 5000 K, held it at 3200 K for 4.5 ps, cooled it to 1400 K in 9 ps and then to 100 K, and relaxed it. r²SCAN at 500 eV (PAW, Γ point, dipole correction) then relaxed it for up to 12 steps, towards 0.12 eV/Å. Atoms tagged 0 stayed where the potentials put them, and those tagged 2 moved as one body. The undoped stacks' and crystalline oxides' values were calculated beforehand in the DFT code, with the same PAW files. A threshold shift is the vacuum step of a blank, which is the same stack with a layer of HfO₂, less this stack's.", "check_against_measurements": "This method missed its check: for six elements, differences between mean shifts were 0.32 V off, where 0.25 was allowed and predicting no change gives 0.44. That supports a large change's direction, and not its size. The other quantities are unchecked. Measured with Al alone, in other stacks: +40 mV for each 10¹⁴/cm² (Suarez-Segovia et al., IEEE Electron Device Letters), and +0.12 V for 0.56 nm of its oxide (Zheng et al., IEEE Transactions on Electron Devices, 2022). No measured shift was compared for W.", "limits": "There is no silicon channel, gate metal or fixed charge, and the layer was put at the interface by hand. The potentials have no explicit long-range electrostatics. PET-MAD's energies favour large dipoles more than r²SCAN's do, so it probably exaggerates differences between layers. The slab's free faces can set its gap. The melt's height is fixed by an assumed volume for each oxide, which the added thickness mostly repeats.", "note": "This is one small glass. Its step scatters from glass to glass by 0.6 to 1.2 V, depending on the layer, so only the mean of many is a prediction. A state's shares are as the DFT code divides it among the atoms, and another division would give other shares.", "zero_of_the_shifts": "The blank only adds HfO₂ to HfO₂, which should shift nothing, yet its vacuum step lies 0.26 ± 0.05 V from that of the stack with no layer, for an unknown cause. So the zero of these shifts is unsure by about that much, and those from the blank were mostly more negative than the measured ones.", "threshold_shift_of_all_cells_V": {"mean": 0.065, "standard_error": 0.077, "cells": 125, "mean_from_the_stack_with_no_layer": 0.329}, "r2SCAN": {"vacuum_step_hafnia_less_silica_eV": -0.94, "slab_gap_eV": 2.722, "highest_filled_state_shares": {"Si": 0.0, "O": 0.96, "Hf": 0.04, "Al": 0.0, "W": 0.0}, "lowest_empty_state_shares": {"Si": 0.0, "O": 0.37, "Hf": 0.05, "Al": 0.01, "W": 0.56}, "threshold_shift_V": -0.753, "largest_force_left_eV_per_angstrom": 0.064, "dopants": {"Al": {"effective_coordination_number": 4.12, "oxygen_bond_angstrom": 1.794, "share_of_its_oxygens_on_Si": 0.54, "share_of_its_oxygens_on_Hf": 0.5}, "W": {"effective_coordination_number": 4.82, "oxygen_bond_angstrom": 1.854, "share_of_its_oxygens_on_Si": 0.0, "share_of_its_oxygens_on_Hf": 0.7}}, "Si_O_Si_bridges": 40, "oxygens_on_one_Si": 16, "O_O_bonds": 0}, "structure_from_the_learned_potentials": {"cell_angstrom": [10.5, 10.5, 29.0], "elements": "Si O O O O O Si O O O O O Si Si O Si O O O Si O O O Si O Si Si Si O O Si Si O Si Si Si O O O Si Si O Si O O Si O O O O O Si O Si O O O O Si O Si O Si O O O O O O O O O O O O O O O Hf Hf O O O O O Hf Hf Hf Hf O O O O O O O Hf O Hf Hf O Hf O Hf Hf O O O O O Hf O O O O O O Hf O O O Hf O O Hf Hf O Hf O O Hf O Hf Hf O Hf O O O O O O Hf Hf O Al O Al O O O O O O W Al O O O O O W Al O Al Al O", "tags": "11011111001111111000010010000111011000100000100000101010101000101110011111122212122121211121221121222221222111211212211212111112221221221112221111111111111111111111111", "positions_angstrom": [[10.069, 2.84, 11.408], [1.705, 7.997, 14.482], [5.498, 1.942, 7.727], [4.761, 7.197, 11.528], [4.786, 3.776, 15.406], [3.403, 8.208, 9.593], [2.527, 6.888, 9.286], [2.824, 9.737, 16.071], [8.62, 5.064, 6.627], [3.021, 6.167, 7.933], [0.796, 4.044, 15.032], [9.808, 4.393, 10.981], [4.764, 8.414, 10.428], [7.307, 1.709, 12.638], [8.702, 3.083, 15.257], [5.745, 5.096, 15.596], [7.334, 4.867, 11.594], [2.45, 4.68, 5.724], [6.457, 4.384, 7.956], [3.416, 8.642, 6.188], [3.221, 0.674, 7.367], [8.265, 5.681, 9.17], [1.993, 8.897, 6.984], [6.089, 3.212, 6.904], [10.353, 9.029, 12.828], [8.752, 9.887, 7.249], [2.376, 6.126, 6.418], [6.188, 8.374, 7.739], [5.011, 3.895, 5.901], [4.053, 1.506, 9.853], [3.736, 5.924, 11.754], [4.748, 0.907, 11.214], [9.232, 0.253, 5.949], [8.609, 5.49, 10.732], [0.835, 9.383, 14.031], [0.744, 7.982, 7.51], [3.233, 3.182, 7.719], [9.786, 8.64, 7.421], [1.028, 7.462, 9.038], [7.53, 5.58, 7.743], [8.826, 3.444, 6.528], [0.48, 1.343, 7.567], [0.002, 1.269, 6.007], [3.533, 9.895, 5.158], [2.792, 5.793, 10.44], [3.462, 3.5, 6.12], [7.404, 2.807, 6.057], [4.726, 8.61, 7.121], [8.807, 0.345, 8.568], [3.287, 2.171, 5.213], [6.865, 4.902, 16.727], [3.953, 1.818, 8.268], [10.398, 1.651, 16.224], [2.821, 0.724, 5.76], [2.682, 5.97, 12.953], [9.991, 2.781, 5.6], [6.349, 1.192, 11.423], [9.069, 2.975, 8.07], [6.216, 4.558, 12.678], [6.768, 6.92, 7.321], [9.789, 1.638, 8.627], [0.836, 6.633, 6.58], [3.773, 0.526, 16.359], [7.237, 9.408, 7.075], [4.64, 9.802, 11.227], [10.31, 1.904, 10.105], [0.876, 2.64, 12.307], [3.229, 7.18, 5.507], [1.272, 0.677, 5.246], [8.95, 6.959, 11.208], [3.936, 1.553, 12.482], [6.012, 8.45, 9.373], [9.655, 5.422, 16.534], [3.618, 3.532, 17.917], [8.896, 1.844, 20.205], [10.05, 5.448, 23.793], [1.993, 5.454, 23.832], [7.561, 3.706, 22.024], [2.367, 1.919, 18.579], [0.845, 0.198, 23.413], [1.204, 0.229, 18.189], [10.088, 3.697, 21.836], [1.994, 8.947, 23.833], [0.852, 2.082, 19.885], [4.795, 5.46, 23.774], [10.268, 0.193, 19.67], [3.426, 8.952, 22.298], [10.332, 3.906, 19.688], [2.71, 3.84, 16.071], [5.694, 8.622, 18.236], [4.796, 1.959, 23.776], [4.801, 0.989, 15.242], [10.087, 7.2, 21.836], [4.836, 7.204, 21.816], [3.599, 2.145, 20.146], [0.812, 5.774, 19.464], [8.678, 5.455, 22.32], [2.848, 7.561, 17.739], [8.678, 1.955, 22.32], [0.846, 7.2, 23.415], [7.563, 7.207, 22.025], [6.086, 0.208, 23.408], [4.795, 8.957, 23.772], [2.478, 7.321, 19.58], [0.847, 3.699, 23.415], [2.307, 0.2, 22.015], [4.835, 3.703, 21.82], [5.101, 8.59, 14.766], [8.448, 7.311, 18.141], [1.134, 3.513, 17.601], [6.088, 3.706, 23.408], [6.25, 2.936, 13.227], [8.906, 5.322, 20.207], [7.235, 5.457, 23.837], [0.772, 8.506, 19.668], [2.31, 3.703, 22.018], [10.05, 8.956, 23.792], [1.129, 5.968, 14.156], [7.484, 7.128, 15.58], [1.997, 1.949, 23.832], [6.33, 5.366, 14.057], [6.088, 7.207, 23.405], [6.371, 3.472, 19.287], [1.727, 0.19, 13.674], [7.538, 9.206, 18.385], [9.778, 7.127, 19.746], [2.908, 2.869, 14.232], [3.427, 1.952, 22.301], [7.238, 1.959, 23.842], [7.559, 0.209, 22.026], [4.551, 3.871, 19.696], [7.235, 8.958, 23.838], [3.426, 5.454, 22.3], [7.465, 1.973, 18.748], [2.307, 7.202, 22.013], [8.677, 8.958, 22.319], [8.952, 0.232, 18.085], [9.836, 6.48, 13.758], [6.452, 0.265, 19.306], [4.834, 0.205, 21.819], [10.055, 1.949, 23.789], [10.086, 0.196, 21.833], [3.34, 7.646, 15.892], [8.517, 0.975, 15.725], [7.525, 9.641, 16.159], [9.238, 7.718, 12.695], [7.576, 0.738, 13.896], [1.112, 0.289, 16.41], [2.323, 5.817, 15.801], [8.757, 9.019, 20.111], [3.589, 8.97, 20.104], [7.158, 1.731, 16.821], [8.681, 2.331, 12.121], [9.143, 3.369, 18.091], [10.005, 3.618, 16.347], [8.092, 6.094, 16.915], [7.635, 8.459, 13.223], [3.545, 5.574, 20.136], [4.816, 6.327, 15.996], [4.735, 4.659, 12.017], [4.092, 0.521, 17.973], [6.862, 8.572, 14.82], [4.844, 9.868, 19.176], [2.49, 1.616, 16.418], [4.638, 2.389, 14.162], [2.152, 1.763, 13.076], [0.008, 9.803, 15.409]]}, "structure_after_r2SCAN": {"cell_angstrom": [10.5, 10.5, 29.0], "elements": "Si O O O O O Si O O O O O Si Si O Si O O O Si O O O Si O Si Si Si O O Si Si O Si Si Si O O O Si Si O Si O O Si O O O O O Si O Si O O O O Si O Si O Si O O O O O O O O O O O O O O O Hf Hf O O O O O Hf Hf Hf Hf O O O O O O O Hf O Hf Hf O Hf O Hf Hf O O O O O Hf O O O O O O Hf O O O Hf O O Hf Hf O Hf O O Hf O Hf Hf O Hf O O O O O O Hf Hf O Al O Al O O O O O O W Al O O O O O W Al O Al Al O", "tags": "11011111001111111000010010000111011000100000100000101010101000101110011111122212122121211121221121222221222111211212211212111112221221221112221111111111111111111111111", "positions_angstrom": [[10.1, 3.008, 11.355], [1.722, 8.541, 14.432], [5.498, 1.942, 7.727], [4.794, 7.379, 11.552], [4.9, 4.368, 15.288], [3.42, 8.285, 9.583], [2.57, 6.938, 9.282], [2.888, 10.32, 16.031], [8.62, 5.064, 6.627], [3.021, 6.167, 7.933], [0.904, 4.581, 14.905], [9.804, 4.545, 10.913], [4.774, 8.555, 10.421], [7.325, 1.948, 12.625], [8.785, 3.657, 15.148], [5.882, 5.699, 15.417], [7.335, 5.08, 11.445], [2.45, 4.68, 5.724], [6.457, 4.384, 7.956], [3.416, 8.642, 6.188], [3.221, 0.674, 7.367], [8.318, 5.802, 9.113], [1.993, 8.897, 6.984], [6.089, 3.212, 6.904], [10.326, 9.495, 12.791], [8.752, 9.887, 7.249], [2.376, 6.126, 6.418], [6.188, 8.374, 7.739], [5.011, 3.895, 5.901], [4.053, 1.596, 9.857], [3.75, 6.138, 11.807], [4.763, 1.069, 11.232], [9.232, 0.253, 5.949], [8.666, 5.696, 10.675], [0.804, 9.886, 13.994], [0.744, 7.982, 7.51], [3.233, 3.182, 7.719], [9.786, 8.64, 7.421], [1.056, 7.481, 9.039], [7.53, 5.58, 7.743], [8.826, 3.444, 6.528], [0.48, 1.343, 7.567], [0.002, 1.269, 6.007], [3.533, 9.895, 5.158], [2.878, 5.883, 10.462], [3.462, 3.5, 6.12], [7.404, 2.807, 6.057], [4.726, 8.61, 7.121], [8.807, 0.345, 8.568], [3.287, 2.171, 5.213], [6.997, 5.676, 16.564], [3.953, 1.818, 8.268], [10.478, 2.262, 16.122], [2.821, 0.724, 5.76], [2.654, 6.346, 12.947], [9.991, 2.781, 5.6], [6.368, 1.378, 11.448], [9.069, 2.975, 8.07], [6.316, 4.862, 12.631], [6.768, 6.92, 7.321], [9.789, 1.638, 8.627], [0.836, 6.633, 6.58], [3.829, 1.109, 16.334], [7.237, 9.408, 7.075], [4.669, 9.961, 11.204], [10.271, 1.972, 10.11], [0.946, 2.924, 12.191], [3.229, 7.18, 5.507], [1.272, 0.677, 5.246], [9.017, 7.17, 11.141], [3.995, 1.814, 12.46], [6.021, 8.526, 9.366], [9.771, 6.091, 16.277], [3.673, 4.204, 17.796], [8.924, 2.603, 20.078], [10.082, 6.202, 23.673], [2.025, 6.208, 23.712], [7.593, 4.459, 21.904], [2.405, 2.606, 18.474], [0.877, 0.952, 23.293], [1.225, 0.919, 18.103], [10.12, 4.451, 21.716], [2.026, 9.701, 23.713], [0.884, 2.812, 19.771], [4.827, 6.214, 23.654], [10.282, 0.945, 19.555], [3.458, 9.706, 22.178], [10.362, 4.643, 19.596], [2.811, 4.435, 15.929], [5.745, 9.278, 18.314], [4.828, 2.713, 23.656], [4.893, 1.542, 15.241], [10.119, 7.953, 21.716], [4.868, 7.958, 21.696], [3.627, 2.888, 20.038], [0.85, 6.473, 19.339], [8.71, 6.209, 22.2], [3.055, 8.145, 17.64], [8.71, 2.709, 22.2], [0.878, 7.954, 23.295], [7.595, 7.961, 21.905], [6.118, 0.962, 23.288], [4.827, 9.711, 23.652], [2.539, 8.04, 19.466], [0.879, 4.453, 23.295], [2.339, 0.954, 21.895], [4.867, 4.457, 21.7], [5.236, 9.301, 14.583], [8.564, 8.031, 17.931], [1.202, 4.158, 17.446], [6.12, 4.46, 23.288], [6.359, 3.236, 13.203], [8.943, 6.058, 20.082], [7.267, 6.211, 23.717], [0.826, 9.191, 19.509], [2.342, 4.457, 21.898], [10.082, 9.71, 23.672], [1.11, 6.533, 14.161], [7.569, 7.941, 15.331], [2.029, 2.703, 23.712], [6.585, 5.764, 13.918], [6.12, 7.961, 23.285], [6.401, 4.234, 19.169], [1.734, 0.666, 13.674], [7.562, 9.875, 18.253], [9.824, 7.853, 19.602], [3.016, 3.359, 14.103], [3.459, 2.706, 22.181], [7.27, 2.713, 23.722], [7.591, 0.963, 21.906], [4.575, 4.606, 19.579], [7.267, 9.712, 23.718], [3.458, 6.208, 22.18], [7.464, 2.713, 18.647], [2.339, 7.956, 21.893], [8.709, 9.712, 22.199], [8.968, 0.99, 17.952], [9.832, 6.992, 13.668], [6.5, 1.007, 19.187], [4.866, 0.959, 21.699], [10.087, 2.703, 23.669], [10.118, 0.95, 21.713], [3.418, 8.226, 15.77], [8.578, 1.568, 15.814], [7.551, 10.281, 16.148], [9.222, 8.155, 12.538], [7.526, 0.965, 13.931], [1.176, 0.892, 16.308], [2.397, 6.41, 15.764], [8.808, 9.75, 19.974], [3.594, 9.706, 20.016], [7.177, 2.471, 16.718], [8.746, 2.488, 12.16], [9.208, 4.077, 17.948], [10.07, 4.252, 16.235], [8.229, 6.89, 16.612], [7.625, 8.955, 12.918], [3.573, 6.298, 20.03], [4.922, 6.96, 15.622], [4.757, 4.896, 12.16], [4.117, 1.168, 17.942], [6.978, 9.417, 14.54], [4.91, 10.59, 19.177], [2.563, 2.217, 16.328], [4.725, 2.891, 14.129], [2.254, 2.18, 13.024], [0.037, 10.339, 15.395]]}, "run_times": ["melt and quench of 2 cells with the learned potential PET-MAD, 64 runs (167 atoms): 2,477 to 5,431 s each on 4 vCPUs (AMD EPYC, Intel Xeon).", "r²SCAN relaxation, 128 runs (167 atoms): 90 to 1,024 s each on 16 vCPUs (AMD EPYC, Intel Xeon).", "HSE06 single point, 4 runs (167 atoms): 403 to 511 s each on 16 vCPUs (AMD EPYC)."]}